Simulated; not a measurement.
{"formula": "V(SeO3)2", "space_group": "P2_1/c", "property": "band gap", "method": {"name": "HSE06, without phonons or spin–orbit coupling", "program": "dft", "known_error": "In our tests on seven magnetic oxides of Ti or V, HSE06's gap was 0.9 to 2.2 eV wider than the measured one."}, "notes": ["HSE06 can hold up moments and open a false gap in a compound that is really a metal, as many with one d electron or a mixed valence are.", "Coordinates of k are in the reciprocal axes of the conventional cell.", "The remaining notes are on the crystal's structure and ground state.", "r²SCAN+U can choose the wrong magnetic order, or give one to a crystal that really has none.", "A U can give moments to a compound with one d electron that really has none, as it does the metal SrVO₃, and VO₂, whose ions really pair."], "structure": {"cell": {"a": 5.179, "b": 6.961, "c": 9.036, "beta": 123.98}, "sites": [["V", "2a", 0, 0, 0], ["Se", "4e", 0.3104, 0.1726, 0.7983], ["O", "4e", 0.1982, 0.0943, 0.2426], ["O", "4e", 0.28, 0.1611, 0.9781], ["O", "4e", 0.2939, 0.7049, 0.5868]], "relaxed_in": "r²SCAN+U (U = 1 eV on V)", "starting_structure": "a guess, made by putting other elements into another crystal's structure, and relaxing or resizing it with learned potentials"}, "values": {"band_gap_eV": 2.33, "gap_type": "direct", "valence_top_at": "Γ", "conduction_bottom_at": "Γ", "least_direct_gap_eV": 2.33, "sizes_of_the_largest_moments_within_atomic_spheres_μB": {"V": 0.8}}, "ground_state": {"method": "r²SCAN+U", "program": "dft", "energy_above_hull_meV_per_atom": 0, "band_gap_eV": 0.92, "magnetic_order": "ferromagnetic"}, "notes_on_the_results": {"notes": ["Both edges belong to the majority spin.", "The valence bands are as high at a point near k = (0, 0.22, 0), to within 0.01 eV.", "The remaining notes are on the crystal's structure and ground state.", "The gap depends on the magnetic order: on the k-points of the final runs in r²SCAN+U, an order with opposed spins at +1.0 meV per V has a gap about 0.4 eV wider than the given order's."]}, "run_times": {"this_property": ["HSE06 single point with band energies (18 atoms, 36 k-points, bands at 7 k-points, spin-polarised): 57 s on 16 vCPUs (AMD EPYC)."]}}